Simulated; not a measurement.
{"formula": "V2IrAl", "space_group": "F-43m", "property": "optical response and colour of a metal", "method": {"name": "r²SCAN", "program": "dft", "known_error": "In our tests on 21 metals, its reflectance near 633 nm missed the measured one by 4 percentage points in the median, but by 19 to 28 in copper, TiN and AuAl₂, and in an earlier test by 38 in VN."}, "notes": ["The spectrum is that of independent particles, without local fields or spin–orbit coupling. The free electrons' damping isn't calculated, but taken as 0.1 eV. The transitions between bands are smeared by 0.1 eV, and their lifetimes, which would smooth peaks and dips, are left out.", "A reflectance is a flat surface's at normal incidence, and the colour is that of its mirror reflection in daylight. They and ε are means over polarisations. The film is free-standing and has that mean ε, and the sunlight is AM1.5G. The sphere is far smaller than the wavelength, and a value for a range is a mean over photon energy.", "These are the figures of the magnetic order that is given, and can change much with that order. The plasma energy and colour can be far off if the moments are false.", "The lowest plasmon is taken as the first energy at which ε₁ rises through zero with an ε₂ under 2, or under 5 if that zero is sharp. The strongest peak of energy loss can lie far higher. Over 8 eV ε₁ often grazes zero, so the plasmon can be many eV wide, and another zero could have counted. Its energy hasn't been tested against measurement.", "The remaining notes are on the crystal's structure and ground state.", "r²SCAN can give a metal moments that are too large, or that the real one lacks, and can choose the wrong order.", "r²SCAN's large moments on V made several metals' volumes over 5% too large in our tests."], "values": {"unscreened_plasma_energy_of_free_electrons_eV": 3.17, "lowest_plasmon_eV": 17.91, "interband_onset_eV": null, "reflectance_percent": {"450 nm": 60, "550 nm": 55, "633 nm": 51, "650 nm": 51}, "permittivity_at_633_nm": {"ε1": 23, "ε2": 21}, "interband_ε2": {"0.5 eV": 38, "0.75 eV": 9.5, "1 eV": 5.4, "1.25 eV": 3.7, "1.5 eV": 9.1, "2 eV": 21, "3 eV": 24, "5 eV": 9.9}, "colour_CIELAB": {"L*": 79, "a*": -3, "b*": -4, "C*": 5}, "sunlight_absorbed_by_an_opaque_piece_percent": 49, "daylight_through_a_10_nm_film_percent": 14, "absorption_of_a_small_sphere_in_water_um2_per_um3": {"400 to 700 nm": 6.9, "700 to 1350 nm": 2.8}, "mean_interband_ε2_from_800_to_2500_nm": 9.0}, "structure": {"cell": {"a": 6.044}, "sites": [["V", "4a", 0, 0, 0], ["V", "4c", 0.25, 0.25, 0.25], ["Ir", "4b", 0.5, 0.5, 0.5], ["Al", "4d", 0.75, 0.75, 0.75]], "relaxed_in": "r²SCAN", "starting_structure": "a calculated one from the Open Quantum Materials Database"}, "ground_state": {"method": "r²SCAN", "program": "dft", "energy_above_hull_meV_per_atom": 22, "magnetic_order": "ferrimagnetic"}, "notes_on_the_results": {"notes": ["The mean ε₁ first rises through zero at 0.89 eV, but with an ε₂ of 8.2 that is too damped to count as a plasmon. The lowest zero that is sharp, or has little loss, is the plasmon at 17.91 eV.", "Up to 8 eV, the mean ε₂ of the transitions between bands has a local peak of 36 at 2.5 eV. It is already over 1 at 0.3 eV, the lowest energy that is looked at, so no onset is given. A clear window, in which it stays under 1 just above the plasmon, is looked for only where the plasmon lies under 5 eV.", "Between 0.5 and 5 eV, a small sphere of it in water absorbs with its most prominent peak at 0.87 eV, where its cross-section for each volume is 10 μm² per μm³ and ε is −1.4 + 8.7i. By 5 eV that cross-section has risen further, to 54. The sphere's plasmon needs ε₁ near −3.5 and a small ε₂."]}, "run_times": {"this_property": ["r²SCAN single point with independent-particle optics (4 atoms, 16×16×16 k-mesh, 57 bands, k·p interpolation between the k-points, spin-polarised): 2.0 min on 4 vCPUs (Intel Xeon)."]}}